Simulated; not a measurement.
{"material": "amorphous Hf₅₁Ti₂₈Si₁₄La₇ oxide", "family": "amorphous high-κ oxides", "design": {"base": "Hf", "second": "Si", "second_percent": 14, "third": "La", "third_percent": 7, "fourth": "Ti", "fourth_percent": 28, "nitrogen": 0}, "nominal_atomic_percent": {"Hf": 17.2, "La": 2.36, "O": 66.27, "Si": 4.72, "Ti": 9.44}, "method": "One cell of this glass, which learned potentials quenched from the melt and DFT then relaxed. One cell's values scatter about the glass's. Springs kept the hot anions from pairing. So fast a quench leaves more disorder than a real glass has, and the composition may really crystallise or unmix. VASP then calculated the cells in r²SCAN+rVV10 at one k-point, without spin. A cell counts as relaxed if no force is over 0.15 eV/Å. A learned potential proposes how the ions follow a strain or a field, and directions in which it slides are pinned. That can leave one cell's modulus a fifth too high. The moduli are Voigt's averages, an upper bound. Neighbours are counted within 1.32 times the cation's usual distance to its three nearest anions, and their means are over the cations. The mean bond length averages each kind of bond's median. The formation energy is from the elements' crystals and molecules, whose runs had their own cutoff and k-meshes, with no correction. The electrons' responses are plain r²SCAN's. The spectrum is of independent electrons on a finer mesh, with the empty bands raised by HSE06's shift. Tauc's line is fitted where α is 30,000 to 200,000 per cm, and no gap is given where it ends well below the cells' lowest transitions. The index is at 633 nm, from ε∞ in a finite field, with that spectrum's dispersion.", "check_against_measurements": {"summary": "Against measurements on dense films and bulk glasses of oxides and oxynitrides, this method's mean error, and its root-mean-square error in a change, were: density 1% low and 5% (45 cases); Young's modulus 18% low and 21% (29 cases); index 1% high and 3% (34 cases); dielectric constant κ 3% low and 37% (76 cases); Tauc gap 13% low and 23% (31 cases, and 1 with no value). Over amorphous materials of all sorts, they were 1% high and 2% for 50 bond lengths, and 1% high and 13% for 53 coordination numbers. No formation energy or thermal conductivity was compared.", "properties": {"density": {"bar": "met", "least_change_taken_as_resolved": "12%"}, "Young's modulus": {"bar": "missed, with an error in a change of 21% (23% among films), against a bar of 11% and 64% for predicting no change", "least_change_taken_as_resolved": "26%"}, "refractive index": {"bar": "missed, with an error in a change of 4.1% among films, against a bar of 3.5% and 19% for predicting no change", "least_change_taken_as_resolved": "7%"}, "dielectric constant κ": {"bar": "missed, with an error in a change of 37% (45% among films), against a bar of 15% and 90% for predicting no change", "least_change_taken_as_resolved": "57%"}, "Tauc gap": {"bar": "missed, with an error in a change of 23%, against a bar of 9% and 39% for predicting no change", "least_change_taken_as_resolved": "26%"}, "mean bond length": {"bar": "missed, with an error in a change of 2.7% among films, against a bar of 2% and 22% for predicting no change", "least_change_taken_as_resolved": "4%"}, "mean coordination number": {"bar": "missed, with an error in a change of 13% (15% among films), against a bar of 10% and 69% for predicting no change", "least_change_taken_as_resolved": "17%"}}}, "atoms_in_the_cell": {"Hf": 17, "La": 2, "O": 65, "Si": 5, "Ti": 9}, "density_g_per_cm3": 6.948, "youngs_modulus_gpa": 128.869, "mean_coordination": 6.061, "mean_bond_length_angstrom": 2.055, "formation_energy_ev_per_atom": -3.518, "bulk_modulus_gpa": 101.633, "shear_modulus_gpa": 50.001, "failures": [], "structure_from_the_learned_potential": {"cubic_cell_side_angstrom": 10.572, "positions_angstrom": {"Hf": [[4.001, 2.39, 9.691], [9.555, 1.035, 9.361], [2.448, 10.208, 4.584], [5.137, 7.729, 4.446], [2.324, 0.157, 8.33], [2.753, 2.81, 6.015], [5.925, 8.214, 1.393], [8.184, 9.419, 7.278], [9.562, 1.235, 3.044], [1.567, 0.177, 0.933], [2.585, 7.605, 1.891], [7.804, 3.464, 8.093], [4.561, 4.693, 3.703], [7.591, 6.408, 6.284], [10.274, 1.047, 6.1], [4.622, 5.516, 6.967], [9.936, 4.203, 5.164]], "La": [[1.799, 3.679, 1.808], [5.098, 1.086, 2.219]], "O": [[4.613, 3.765, 5.867], [3.962, 8.762, 0.989], [8.326, 5.395, 9.546], [5.748, 3.093, 3.677], [3.576, 6.185, 5.164], [2.806, 0.178, 2.726], [6.342, 10.117, 0.864], [5.185, 4.042, 9.468], [7.113, 8.373, 5.415], [5.496, 8.493, 9.659], [10.213, 4.091, 3.144], [9.562, 7.39, 2.5], [2.678, 4.648, 7.249], [8.001, 5.21, 2.117], [4.195, 4.341, 1.657], [2.818, 3.713, 3.988], [1.076, 1.153, 9.602], [4.562, 6.737, 2.721], [6.042, 9.955, 7.476], [2.871, 8.297, 3.817], [0.293, 4.848, 8.93], [1.025, 8.836, 1.711], [9.429, 7.684, 6.692], [0.606, 5.942, 5.681], [8.753, 4.708, 6.711], [10.083, 10.268, 7.737], [8.425, 2.602, 9.765], [10.294, 6.975, 10.449], [4.159, 0.345, 9.213], [7.854, 10.475, 9.04], [9.348, 2.156, 7.538], [5.61, 9.342, 3.203], [9.984, 10.165, 0.343], [9.185, 2.305, 4.749], [3.447, 8.95, 7.859], [6.499, 5.252, 7.635], [7.051, 7.477, 3.024], [8.572, 10.084, 2.817], [3.91, 6.347, 8.736], [6.56, 0.807, 4.344], [8.417, 2.55, 1.998], [5.785, 1.677, 10.402], [8.637, 10.392, 5.565], [3.086, 1.74, 0.793], [8.685, 5.935, 4.528], [4.275, 9.404, 5.505], [0.504, 0.386, 4.243], [1.713, 6.092, 2.946], [6.606, 2.377, 6.903], [1.775, 0.566, 6.396], [2.694, 4.147, 10.038], [2.74, 6.628, 0.134], [0.498, 1.657, 1.799], [5.789, 6.34, 0.31], [7.498, 7.635, 8.047], [3.935, 1.371, 5.102], [6.003, 5.834, 4.998], [10.07, 4.408, 0.72], [5.222, 7.473, 6.698], [7.871, 7.927, 0.34], [1.278, 7.086, 7.979], [2.131, 9.375, 9.911], [1.261, 8.333, 5.63], [3.077, 2.113, 7.912], [0.775, 2.988, 5.887]], "Si": [[9.879, 5.45, 10.041], [0.422, 7.343, 6.643], [9.066, 4.002, 1.962], [4.82, 9.029, 6.987], [8.339, 6.507, 3.05]], "Ti": [[6.04, 10.563, 9.665], [2.015, 5.472, 8.704], [7.13, 6.878, 9.645], [3.612, 8.175, 9.679], [9.825, 8.385, 0.965], [4.341, 5.19, 10.56], [7.396, 9.782, 4.15], [1.956, 6.777, 4.6], [5.693, 2.15, 5.328]]}}, "structure_relaxed_by_dft": {"cubic_cell_side_angstrom": 10.557, "positions_angstrom": {"Hf": [[3.982, 2.384, 9.673], [9.545, 1.048, 9.351], [2.441, 10.185, 4.583], [5.123, 7.72, 4.439], [2.315, 0.147, 8.315], [2.752, 2.796, 5.996], [5.929, 8.201, 1.401], [8.179, 9.418, 7.261], [9.539, 1.221, 3.053], [1.575, 0.176, 0.935], [2.587, 7.596, 1.892], [7.789, 3.481, 8.102], [4.563, 4.687, 3.699], [7.577, 6.406, 6.279], [10.267, 1.056, 6.098], [4.616, 5.499, 6.955], [9.908, 4.19, 5.171]], "La": [[1.789, 3.663, 1.808], [5.08, 1.086, 2.225]], "O": [[4.613, 3.753, 5.85], [3.962, 8.743, 0.985], [8.308, 5.4, 9.525], [5.747, 3.086, 3.67], [3.567, 6.163, 5.159], [2.799, 0.151, 2.715], [6.31, 10.109, 0.851], [5.172, 4.038, 9.431], [7.106, 8.364, 5.409], [5.494, 8.468, 9.627], [10.19, 4.09, 3.147], [9.564, 7.378, 2.511], [2.67, 4.633, 7.23], [7.98, 5.205, 2.113], [4.199, 4.324, 1.654], [2.815, 3.7, 3.984], [1.091, 1.158, 9.587], [4.557, 6.729, 2.716], [6.035, 9.949, 7.464], [2.872, 8.274, 3.818], [0.288, 4.845, 8.911], [1.021, 8.825, 1.715], [9.409, 7.688, 6.668], [0.601, 5.942, 5.676], [8.74, 4.709, 6.718], [10.081, 10.26, 7.724], [8.427, 2.62, 9.771], [10.279, 6.975, 10.438], [4.141, 0.319, 9.242], [7.851, 10.471, 9.026], [9.318, 2.157, 7.533], [5.596, 9.334, 3.197], [9.969, 10.145, 0.328], [9.161, 2.309, 4.752], [3.441, 8.94, 7.844], [6.492, 5.255, 7.634], [7.042, 7.47, 3.033], [8.565, 10.046, 2.799], [3.894, 6.338, 8.717], [6.568, 0.809, 4.328], [8.4, 2.537, 2.006], [5.789, 1.698, 10.349], [8.637, 10.383, 5.542], [3.08, 1.739, 0.803], [8.662, 5.918, 4.532], [4.27, 9.388, 5.495], [0.504, 0.4, 4.235], [1.723, 6.071, 2.941], [6.596, 2.382, 6.898], [1.783, 0.569, 6.383], [2.693, 4.14, 10.016], [2.735, 6.609, 0.14], [0.485, 1.643, 1.792], [5.758, 6.345, 0.312], [7.498, 7.64, 8.039], [3.934, 1.357, 5.065], [5.985, 5.824, 4.995], [10.055, 4.411, 0.722], [5.223, 7.455, 6.69], [7.849, 7.907, 0.347], [1.275, 7.084, 7.967], [2.124, 9.346, 9.902], [1.259, 8.332, 5.613], [3.118, 2.08, 7.878], [0.772, 2.984, 5.899]], "Si": [[9.86, 5.45, 10.026], [0.418, 7.345, 6.631], [9.045, 3.993, 1.958], [4.816, 9.012, 6.978], [8.333, 6.499, 3.051]], "Ti": [[6.034, 0.009, 9.639], [2.011, 5.463, 8.681], [7.099, 6.88, 9.623], [3.613, 8.164, 9.669], [9.817, 8.388, 0.975], [4.335, 5.176, 10.546], [7.391, 9.757, 4.139], [1.95, 6.755, 4.594], [5.696, 2.139, 5.32]]}}, "run_times": ["melt and quench on the learned potential PET-MAD-S 1.6 (with VASP's single points, to correct its pressure), 6 runs (98 to 101 atoms): 7,170 to 8,062 s each on 4 vCPUs (AMD EPYC).", "r²SCAN+rVV10 relaxation in VASP, 6 runs (98 to 101 atoms): 561 to 4,662 s each on 16 vCPUs (AMD EPYC, Intel Xeon).", "r²SCAN response to a field in VASP, 4 runs (98 to 101 atoms): 1,902 to 3,311 s each on 16 vCPUs (AMD EPYC).", "r²SCAN+rVV10 force constants in VASP, 4 runs (98 to 101 atoms): 946 to 2,301 s each on 16 vCPUs (AMD EPYC).", "r²SCAN+rVV10 elastic constants in VASP, 6 runs (98 to 101 atoms): 1,096 to 1,703 s each on 16 vCPUs (AMD EPYC, Intel Xeon).", "HSE06 levels in VASP, 4 runs (98 to 101 atoms): 229 to 622 s each on 16 vCPUs (AMD EPYC, Intel Xeon).", "r²SCAN optical spectrum in VASP, 4 runs (98 to 101 atoms): 823 to 1,184 s each on 16 vCPUs (AMD EPYC, Intel Xeon)."]}